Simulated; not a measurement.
{"formula": "Fe7Si", "space_group": "I4/mmm", "property": "relaxed structure and formation energy", "method": {"name": "r²SCAN", "program": "dft", "known_error": "On magnetic metals in our tests, it missed measured formation enthalpies by 0.08 eV per atom and volumes by 2% on average. Its competing phases and elements may have used one too. Put on one zero, their energies agreed within 0.13 meV per atom in nine of ten, but about one magnetic run in fifty ended in another state."}, "notes": ["A learned potential took the relaxation's first steps, and DFT finished it. No distortion of lower symmetry was looked for, except any that an order of spins or orbitals brings, so the crystal may be unstable against one.", "The hull is built from a list of measured and predicted phases of these elements, in the same method. Most of those were relaxed by a learned potential and then loosely by DFT, which in a few left the potential's cell as it was.", "In our tests the cohesive energies of 22 transition metals missed by 0.4 eV per atom on average, and a compound carries its elements' errors in proportion.", "The states at the Fermi level are averaged over about 0.1 eV.", "A label such as Fe1 counts that element's sites, in the structure's order.", "The formation energy is relative to ferromagnetic bcc Fe and diamond Si.", "Our list of phases has no other structure of this formula, so none was compared.", "r²SCAN puts the magnetic metals Cr, Fe and Co too low in energy beside many of their compounds, so one that has been made can seem unstable, most of all where that element is among its competing phases. In our tests, the formation energies of CoSb, Co₂P, Zr₂Co, HfCo₂, FeGe, FeSi and Cr₃Si lay about 0.1 to 0.2 eV per atom above measured ones, but those of Pt's alloys with Cr or Fe (CrPt₃, FePt, FePt₃ and Fe₃Pt) lay about as far below.", "r²SCAN can give a metal moments that are too large, or that the real one lacks, and can choose the wrong order."], "values": {"formation_energy_eV_per_atom": -0.122, "energy_above_hull_meV_per_atom": 4, "cohesive_energy_eV_per_atom": 4.79, "band_gap_eV": 0.0, "states_at_fermi_level_per_eV_per_atom": 0.53, "unenhanced_sommerfeld_coefficient_mJ_per_K2_per_mol_of_atoms": 1.26, "density_g_per_cm3": 7.55, "volume_Å3_per_atom": 11.52, "magnetic_order": "ferromagnetic", "kind_of_order_is_decided_in_this_method": true, "net_moment_μB_per_formula_unit": 17.58, "dimensions_of_bonding": 3, "is_polar": false, "nearest_neighbours_Å": {"Fe–Fe": 2.44, "Fe–Si": 2.47}, "neighbours": {"Fe1": "10 Fe (8 at 2.47 and 2 at 2.85 Å) and 4 Si at 2.86 Å", "Fe2": "13 Fe (8 at 2.44 to 2.48 and 5 at 2.85 to 2.86 Å) and 1 Si at 2.77 Å", "Fe3": "12 Fe (6 at 2.44 to 2.48 and 6 at 2.80 to 2.86 Å) and 2 Si at 2.47 Å", "Si": "14 Fe (8 at 2.47, 2 at 2.77 and 4 at 2.86 Å)"}, "lowest_mixture_of_other_formulas": [{"formula": "Fe13Si2", "space_group": "C2/m", "share_of_atoms": 0.625, "formation_energy_eV_per_atom": -0.133, "structure_is_by_analogy": true}, {"formula": "Fe8Si", "space_group": "C2/m", "share_of_atoms": 0.375, "formation_energy_eV_per_atom": -0.115, "structure_is_from": "our own calculations"}], "energy_above_that_mixture_meV_per_atom": 4}, "measured": ["Measured on Fe7Si (phase not stated): density 7.49 g/cm³ (initial density of shock-wave samples)."], "structure": {"cell": {"a": 4.049, "c": 11.242}, "sites": [["Fe", "2a", 0, 0, 0], ["Fe", "4e", 0, 0, 0.2533], ["Fe", "8g", 0, 0.5, 0.1256], ["Si", "2b", 0, 0, 0.5]], "relaxed_in": "r²SCAN", "before_relaxation": {"source": "a guess, made by putting other elements into another crystal's structure, and relaxing or resizing it with learned potentials", "space_group": "I4/mmm", "cell": {"a": 4.025, "c": 11.319}, "sites": [["Fe", "2a", 0, 0, 0], ["Fe", "4e", 0, 0, 0.2527], ["Fe", "8g", 0, 0.5, 0.1255], ["Si", "2b", 0, 0, 0.5]]}}, "notes_on_the_results": {"notes": ["The relaxed crystal is itself among the listed phases, one built by analogy with a form of Fe₇Ga."]}, "run_times": {"relaxation_and_ground_state": ["The learned potential PET-OMat, first guess at the structure, which DFT may not use (8 atoms): 12 s on 4 vCPUs (AMD EPYC).", "r²SCAN single point, 18 runs: from 5 s (8 atoms, 400 k-points, light settings) to 32 s (16 atoms, 196 k-points, spin-polarised, light settings) on 4 vCPUs (AMD EPYC), summing to 4.0 min.", "r²SCAN single point, 10 runs (spin-polarised): from 9 s (16 atoms, 200 k-points, light settings) to 17 s (16 atoms, 432 k-points) on 16 vCPUs, summing to 2.1 min.", "r²SCAN relaxation, 3 runs (spin-polarised): from 11 s (8 atoms, 512 k-points, 6 steps) to 31 s (16 atoms, 200 k-points, 8 steps) on 16 vCPUs (AMD EPYC), summing to 66 s.", "r²SCAN single point with band energies (8 atoms, 864 k-points, bands at 187 k-points, spin-polarised): 12 s on 16 vCPUs (AMD EPYC).", "Together these used 71 vCPU-minutes."]}}